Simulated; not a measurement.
{"formula": "KBO2", "space_group": "R-3c", "property": "relaxed structure and ground state", "method": {"name": "RPBE", "program": "dft", "in_general": "The crystal is relaxed with density functional theory in a plane-wave PAW code, using RPBE, a GGA functional, with spin. DFT starts from a learned potential's guess (PET-MAD or PET-OMat) where that lies near the starting structure, and from the starting structure too where the guess goes far. A few collinear magnetic orders are tried wherever a moment survives, and the relaxation keeps the starting symmetry unless such an order lowers it. All this is at 0 K, for perfectly ordered crystals, without zero-point energy, spin–orbit coupling, a Hubbard U or long-range dispersion forces."}, "structure": {"cell": {"a": 13.087, "c": 7.936}, "sites": [["K", "18e", 0.4414, 0, 0.25], ["B", "18e", 0.1117, 0, 0.25], ["O", "18e", 0.2133, 0, 0.25], ["O", "18e", 0.8928, 0, 0.25]], "relaxed_in": "RPBE", "starting_structure": "a measured one from the Crystallography Open Database", "before_relaxation": {"space_group": "R-3c", "cell": {"a": 12.76, "c": 7.34}, "sites": [["K", "18e", 0.4387, 0, 0.25], ["B", "18e", 0.1111, 0, 0.25], ["O", "18e", 0.2157, 0, 0.25], ["O", "18e", 0.8916, 0, 0.25]]}}, "values": {"volume_Å3_per_atom": 16.35, "density_g_per_cm3": 2.08, "formation_energy_eV_per_atom": -2.19, "band_gap_eV": 4.11, "least_direct_gap_eV": 4.11, "magnetic_order": "none"}, "measured": ["Measured at an unlisted temperature: a = 12.760 Å and c = 7.340 Å (Schneider and Carpenter, Acta Crystallographica B 26, 1189, 1970; COD 2106433). The relaxed volume is 13.7% larger. In the measured cell, the relaxed fractional coordinates put every atom within 0.04 Å of its measured place."], "notes_on_the_results": {"notes": ["Relaxed KBO₂: space group R-3c, 24 atoms in the primitive cell, 16.35 Å³ per atom, 2.08 g/cm³", "Neighbours: K has 7 O at 2.88 to 3.04 Å. B has 3 O (1 at 1.33 and 2 at 1.43 Å). O1 has 1 B at 1.33 Å and 5 K (2 at 2.88, 1 at 2.99 and 2 at 3.04 Å). O2 has 2 B at 1.43 Å (124° apart) and 2 K at 2.89 Å. The shortest K–B distance is 3.21 Å and K–K 3.61 Å.", "Formation energy: −2.190 eV per atom, from bcc K (space group Im-3m), α-rhombohedral B (space group R-3m) and O₂ molecules.", "Magnetism: no moments survive from a start with parallel spins.", "Band gap (RPBE): 4.11 eV, direct, at Γ."]}, "run_times": {"this_calculation": ["RPBE single point, 2 runs (24 atoms): 13 s (28 k-points, spin-polarised) and 15 s (5×5×5 k-mesh) on 4 vCPUs (AMD EPYC).", "RPBE relaxation, 2 runs (24 atoms): 8 s (3×3×3 k-mesh, 2 steps) and 18 s (28 k-points, 8 steps) on 4 vCPUs (AMD EPYC).", "RPBE single point with band energies (24 atoms, 3×3×3 k-mesh, bands at 44 k-points): 6 s on 16 vCPUs (AMD EPYC).", "RPBE single point with band energies (24 atoms, 3×3×3 k-mesh, bands at 9 k-points): 9 s on 4 vCPUs (AMD EPYC).", "Together these used 5.8 vCPU-minutes."]}}